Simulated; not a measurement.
{"material": "amorphous Si₀.₆Zn₀.₄O₁.₆ on 4H-SiC", "family": "amorphous insulators on GaN and silicon carbide", "design": {"channel": "4H-SiC", "host": "Si", "guest": "Zn", "share": 0.4, "nitrogen": 0}, "what": "one cell of amorphous Si₀.₆Zn₀.₄O₁.₆", "formula": "Zn19O75Si28", "method": "Quenched from the melt with the learned potential PET-MAD, which also gave the vibrations, and relaxed with its cell in r²SCAN (our DFT code). The gap with vibrations is from one snapshot, so its difference from the gap at rest is noisy. A gap is at Γ. It passes over one filled level for every 20 anions, and up to as many empty ones that are spread over fewer than ten atoms. The optical permittivity is from r²SCAN in VASP.", "check_against_measurements": {"summary": "Barriers for holes were compared with 18 photoemission values from three groups, mostly of simple oxides on GaN. A change of insulator within one group's values was 0.63 eV off, against 1.03 eV for predicting no change, but among the metal oxides alone it was hardly better than predicting no change. Barriers for electrons failed the same check (1.6 eV off, no better than no change), and oxynitrides, the interface's own dipole and the other properties are unchecked.", "properties": {"barrier for holes": {"bar": "missed, with an error in a change of 0.63 eV, where 0.5 was allowed and predicting no change gives 1.03", "least_change_taken_as_resolved": "0.65 eV"}}, "failed": {"barrier for electrons": "an error in a change of 1.63 eV, against a bar of 0.50 and 1.60 for predicting no change"}}, "known_limit": "Against 12 measured cases on GaN and SiC, ten of this method's conduction edges were within about 0.8 eV, as often high as low. MgO's was about 3 eV too low, and that of an oxide of Al and Ti 1.5 eV too high. So a change in the barrier for electrons between insulators was no better than predicting none.", "caveats": ["By our own rule, a cell is partly crystallised if its cations' strongest Bragg peak is over half a perfect crystal's. Glassy ones have 0.15 to 0.4 of it, and some lie between.", "The hybrid's gaps of these glasses can miss those of real films by about 2 eV either way. Silica's is 9.9 eV against a measured 8.9 (Afanas'ev and Stesmans, 2000), and MgO's barriers on GaN are 2.3 eV for holes and 0.1 for electrons, against a measured 1.2 and 2.8 (Supardan and colleagues, 2019)."], "quench_ps": 14.4, "partly_crystallised": false, "density_g_cm3": 3.029, "optical_permittivity_zz": 2.438, "gap_ev": {"r2scan": 3.578, "hse06": 4.83, "dielectric_dependent_pbe0": 7.228, "dielectric_dependent_pbe0_with_vibrations": 7.023}, "cations": {"Si": {"anions_around": 4.0, "median_bond_angstrom": 1.621}, "Zn": {"anions_around": 3.895, "median_bond_angstrom": 1.95}}, "largest_force_left_ev_angstrom": 0.027, "structure_from_learned_potential": {"lattice_angstrom": [[12.158, 0.0, 0.0], [0.0, 12.158, 0.0], [0.0, 0.0, 12.158]], "sites_fractional": [["O", 0.9234, 0.7625, 0.1769], ["O", 0.6371, 0.4016, 0.5805], ["O", 0.4559, 0.6775, 0.5232], ["Zn", 0.502, 0.3931, 0.6393], ["Zn", 0.6468, 0.1688, 0.8121], ["Si", 0.7007, 0.125, 0.4687], ["Si", 0.6764, 0.6894, 0.7195], ["O", 0.4062, 0.4039, 0.5128], ["O", 0.3393, 0.3218, 0.3295], ["O", 0.7117, 0.8173, 0.7364], ["Si", 0.2304, 0.298, 0.0345], ["Si", 0.4431, 0.3227, 0.8785], ["Zn", 0.4367, 0.7725, 0.3996], ["Zn", 0.8398, 0.0862, 0.8953], ["O", 0.7455, 0.6116, 0.8023], ["O", 0.7641, 0.4569, 0.9639], ["Si", 0.0855, 0.7972, 0.8222], ["O", 0.3246, 0.315, 0.9398], ["Si", 0.8691, 0.9248, 0.4512], ["O", 0.1174, 0.2527, 0.9785], ["O", 0.4187, 0.5207, 0.3403], ["Si", 0.6721, 0.3041, 0.3079], ["Si", 0.2419, 0.0516, 0.4821], ["O", 0.5763, 0.0853, 0.4977], ["Si", 0.9886, 0.8616, 0.2357], ["Si", 0.4361, 0.3933, 0.3826], ["Si", 0.4407, 0.6924, 0.6557], ["Zn", 0.9878, 0.7106, 0.0356], ["O", 0.5304, 0.6454, 0.0106], ["O", 0.8968, 0.6246, 0.5721], ["O", 0.1934, 0.9735, 0.0071], ["O", 0.7651, 0.3795, 0.3667], ["Si", 0.0391, 0.5485, 0.7759], ["O", 0.3425, 0.9941, 0.7903], ["O", 0.1174, 0.6235, 0.0462], ["O", 0.1997, 0.4732, 0.4799], ["O", 0.0249, 0.8455, 0.9374], ["Si", 0.0482, 0.1841, 0.8898], ["O", 0.9291, 0.2314, 0.8632], ["O", 0.4486, 0.0945, 0.3146], ["O", 0.027, 0.6839, 0.7866], ["O", 0.4362, 0.4933, 0.122], ["Si", 0.7373, 0.3293, 0.6238], ["Si", 0.1828, 0.8291, 0.3941], ["Zn", 0.3267, 0.5643, 0.5107], ["Zn", 0.544, 0.9607, 0.2291], ["O", 0.1996, 0.4214, 0.0796], ["Zn", 0.3047, 0.4923, 0.7783], ["O", 0.4536, 0.868, 0.91], ["O", 0.1149, 0.1596, 0.7802], ["O", 0.8495, 0.6508, 0.995], ["O", 0.2117, 0.7779, 0.8573], ["O", 0.1213, 0.8123, 0.5152], ["O", 0.407, 0.3734, 0.7569], ["Zn", 0.6428, 0.1759, 0.0811], ["O", 0.776, 0.0165, 0.4617], ["Zn", 0.8122, 0.6569, 0.165], ["Si", 0.8209, 0.5615, 0.9015], ["Zn", 0.2198, 0.6343, 0.9274], ["O", 0.4612, 0.6857, 0.2196], ["O", 0.9307, 0.5073, 0.8431], ["O", 0.8191, 0.8031, 0.4705], ["O", 0.5942, 0.8239, 0.1349], ["O", 0.5643, 0.0477, 0.1064], ["O", 0.2628, 0.5917, 0.1998], ["Si", 0.835, 0.4903, 0.3478], ["O", 0.172, 0.0083, 0.5926], ["O", 0.4166, 0.8194, 0.6901], ["O", 0.6635, 0.611, 0.1684], ["O", 0.7475, 0.2135, 0.5541], ["O", 0.7584, 0.0467, 0.7588], ["O", 0.5548, 0.3471, 0.3514], ["Zn", 0.1076, 0.5011, 0.3675], ["O", 0.3559, 0.5627, 0.9208], ["O", 0.2699, 0.2116, 0.1227], ["O", 0.0361, 0.4975, 0.6512], ["Si", 0.1576, 0.5327, 0.138], ["Si", 0.0651, 0.9592, 0.011], ["O", 0.5112, 0.9094, 0.3786], ["O", 0.7102, 0.9282, 0.9241], ["Si", 0.4465, 0.9128, 0.7816], ["O", 0.6954, 0.1782, 0.3449], ["O", 0.0187, 0.944, 0.1345], ["O", 0.9476, 0.4757, 0.4312], ["O", 0.5163, 0.4225, 0.939], ["O", 0.7326, 0.1879, 0.9574], ["Si", 0.4608, 0.5313, 0.9938], ["Si", 0.4753, 0.0322, 0.4282], ["O", 0.5467, 0.6594, 0.7326], ["Zn", 0.2425, 0.3232, 0.4651], ["Si", 0.0773, 0.9105, 0.5932], ["Si", 0.6904, 0.9369, 0.794], ["Si", 0.3906, 0.5708, 0.2203], ["O", 0.846, 0.5051, 0.2177], ["O", 0.962, 0.952, 0.5435], ["O", 0.2113, 0.9617, 0.3873], ["Zn", 0.3009, 0.8995, 0.9342], ["Si", 0.9322, 0.496, 0.5685], ["O", 0.0955, 0.8085, 0.2952], ["O", 0.0684, 0.8846, 0.7235], ["Si", 0.5669, 0.6951, 0.131], ["O", 0.6939, 0.6686, 0.5887], ["O", 0.6749, 0.3108, 0.174], ["O", 0.0647, 0.5157, 0.2279], ["O", 0.2105, 0.1749, 0.4595], ["O", 0.2834, 0.7467, 0.388], ["Si", 0.7946, 0.6781, 0.5053], ["Zn", 0.8038, 0.321, 0.8913], ["O", 0.1558, 0.5168, 0.8268], ["O", 0.5086, 0.2112, 0.8686], ["O", 0.3399, 0.6055, 0.6727], ["Zn", 0.7212, 0.4554, 0.1176], ["O", 0.3713, 0.0299, 0.5124], ["O", 0.7769, 0.6021, 0.3966], ["Zn", 0.2231, 0.0682, 0.7448], ["Zn", 0.3519, 0.1891, 0.2432], ["Zn", 0.5781, 0.9236, 0.006], ["O", 0.8493, 0.4023, 0.6067], ["O", 0.7234, 0.2981, 0.7517], ["O", 0.9182, 0.9282, 0.3271], ["O", 0.0019, 0.0615, 0.9493], ["O", 0.5635, 0.9709, 0.7559]]}, "structure_after_r2scan": {"lattice_angstrom": [[12.498, -0.032, -0.209], [-0.032, 11.827, -0.106], [-0.209, -0.106, 11.978]], "sites_fractional": [["O", 0.9276, 0.7673, 0.1792], ["O", 0.6152, 0.4239, 0.5908], ["O", 0.4622, 0.6812, 0.5247], ["Zn", 0.4822, 0.4056, 0.6472], ["Zn", 0.6461, 0.18, 0.8099], ["Si", 0.7029, 0.1357, 0.4611], ["Si", 0.69, 0.6926, 0.7094], ["O", 0.404, 0.3636, 0.5107], ["O", 0.3305, 0.3323, 0.3121], ["O", 0.7251, 0.8228, 0.7333], ["Si", 0.2252, 0.2841, 0.039], ["Si", 0.4383, 0.3074, 0.8904], ["Zn", 0.4402, 0.7687, 0.396], ["Zn", 0.8318, 0.0841, 0.8995], ["O", 0.7631, 0.6123, 0.788], ["O", 0.7681, 0.4637, 0.9569], ["Si", 0.093, 0.7957, 0.8238], ["O", 0.3283, 0.2881, 0.9565], ["Si", 0.8821, 0.9426, 0.4514], ["O", 0.1155, 0.2554, 0.9663], ["O", 0.4181, 0.5206, 0.3571], ["Si", 0.6607, 0.3098, 0.2962], ["Si", 0.2576, 0.0464, 0.4821], ["O", 0.5886, 0.0806, 0.493], ["Si", 0.0007, 0.8639, 0.2397], ["Si", 0.4318, 0.3827, 0.3819], ["Si", 0.4537, 0.6796, 0.6582], ["Zn", 0.9947, 0.7058, 0.0426], ["O", 0.5169, 0.6434, 0.0195], ["O", 0.9044, 0.6403, 0.5633], ["O", 0.19, 0.9863, 0.9871], ["O", 0.7493, 0.3944, 0.3558], ["Si", 0.0401, 0.5434, 0.7727], ["O", 0.3443, 0.9921, 0.7878], ["O", 0.1194, 0.6166, 0.0529], ["O", 0.2025, 0.4732, 0.488], ["O", 0.0305, 0.8416, 0.938], ["Si", 0.0402, 0.1796, 0.8836], ["O", 0.925, 0.2289, 0.8533], ["O", 0.4429, 0.1014, 0.3203], ["O", 0.0337, 0.6826, 0.7775], ["O", 0.4343, 0.4861, 0.1335], ["Si", 0.718, 0.3516, 0.6229], ["Si", 0.1887, 0.8167, 0.4012], ["Zn", 0.3202, 0.5815, 0.4962], ["Zn", 0.5323, 0.9739, 0.2266], ["O", 0.2072, 0.4147, 0.082], ["Zn", 0.3016, 0.4786, 0.778], ["O", 0.4484, 0.867, 0.9195], ["O", 0.1019, 0.143, 0.7745], ["O", 0.8551, 0.6616, 0.9909], ["O", 0.2139, 0.7713, 0.8668], ["O", 0.1257, 0.8115, 0.5197], ["O", 0.398, 0.3496, 0.7655], ["Zn", 0.6196, 0.1874, 0.0554], ["O", 0.7961, 0.0415, 0.4583], ["Zn", 0.8106, 0.667, 0.1571], ["Si", 0.8298, 0.5659, 0.8962], ["Zn", 0.2172, 0.6234, 0.9343], ["O", 0.4649, 0.6831, 0.2325], ["O", 0.9398, 0.5079, 0.8486], ["O", 0.8221, 0.8229, 0.4663], ["O", 0.5851, 0.83, 0.1406], ["O", 0.5507, 0.057, 0.1006], ["O", 0.2667, 0.5902, 0.2073], ["Si", 0.8317, 0.4966, 0.3375], ["O", 0.1832, 0.0148, 0.5897], ["O", 0.4022, 0.796, 0.7059], ["O", 0.6661, 0.6184, 0.166], ["O", 0.733, 0.2372, 0.5457], ["O", 0.741, 0.0542, 0.756], ["O", 0.5466, 0.3431, 0.3444], ["Zn", 0.0998, 0.4913, 0.3795], ["O", 0.3484, 0.5494, 0.9269], ["O", 0.2402, 0.1915, 0.1313], ["O", 0.024, 0.4895, 0.6469], ["Si", 0.1628, 0.5248, 0.1458], ["Si", 0.0685, 0.9617, 0.0095], ["O", 0.5062, 0.9095, 0.3743], ["O", 0.7049, 0.9337, 0.925], ["Si", 0.4401, 0.9019, 0.7867], ["O", 0.6902, 0.1822, 0.3336], ["O", 0.0405, 0.9429, 0.1386], ["O", 0.9387, 0.4733, 0.4273], ["O", 0.5088, 0.4148, 0.9485], ["O", 0.7358, 0.1947, 0.9587], ["Si", 0.4522, 0.524, 0.0038], ["Si", 0.4792, 0.0343, 0.4311], ["O", 0.5655, 0.6649, 0.7302], ["Zn", 0.2502, 0.3215, 0.4641], ["Si", 0.0881, 0.9178, 0.5958], ["Si", 0.6829, 0.9382, 0.7917], ["Si", 0.3909, 0.5664, 0.2318], ["O", 0.8493, 0.5085, 0.2068], ["O", 0.9738, 0.9619, 0.5497], ["O", 0.2323, 0.9462, 0.3896], ["Zn", 0.3021, 0.9007, 0.9409], ["Si", 0.9213, 0.504, 0.5639], ["O", 0.1019, 0.799, 0.2987], ["O", 0.0856, 0.8902, 0.7277], ["Si", 0.5632, 0.6972, 0.1386], ["O", 0.7031, 0.6756, 0.576], ["O", 0.6595, 0.3203, 0.1616], ["O", 0.0724, 0.5026, 0.2324], ["O", 0.2286, 0.1667, 0.4344], ["O", 0.2842, 0.7268, 0.404], ["Si", 0.8018, 0.6935, 0.4966], ["Zn", 0.8087, 0.3232, 0.888], ["O", 0.1569, 0.5093, 0.8187], ["O", 0.517, 0.2014, 0.8899], ["O", 0.3763, 0.5673, 0.6681], ["Zn", 0.7212, 0.4582, 0.1083], ["O", 0.3837, 0.0323, 0.521], ["O", 0.7857, 0.618, 0.3827], ["Zn", 0.2231, 0.0677, 0.7626], ["Zn", 0.3231, 0.1782, 0.2583], ["Zn", 0.5777, 0.9274, 0.0065], ["O", 0.8247, 0.4295, 0.6032], ["O", 0.7157, 0.3123, 0.7509], ["O", 0.9389, 0.9396, 0.331], ["O", 0.9946, 0.0614, 0.9531], ["O", 0.5556, 0.9501, 0.7533]]}, "run_times": ["r²SCAN and HSE06 on the channel's crystal in our DFT code (8 atoms): 8 s on 16 vCPUs (Intel Xeon).", "melt, quench and vibrations of the glass with PET-MAD, 6 runs (122 atoms): 2,697 to 2,878 s each on 4 vCPUs (AMD EPYC).", "r²SCAN relaxation of the glass in our DFT code, 6 runs (122 atoms): 126 to 571 s each on 16 vCPUs (AMD EPYC).", "levels of the glass in our DFT code, once with HSE06 and twice with dielectric-dependent PBE0, 6 runs (122 atoms): 327 to 567 s each on 16 vCPUs (AMD EPYC, Intel Xeon).", "melt and quench of the insulator on the channel with PET-MAD, 10 runs (297 atoms): 1,307 to 3,585 s each on 16 vCPUs (AMD EPYC).", "r²SCAN relaxation of the stack in our DFT code, 10 runs (393 atoms): 208 to 593 s each on 16 vCPUs (Intel Xeon)."]}